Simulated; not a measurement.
{"formula": "Ba6MgAg2", "space_group": "Immm", "property": "magnetic moments under pressure", "method": {"name": "r²SCAN, from cells of slightly less and more volume with the shape and atoms relaxed, at 0 K", "program": "dft", "known_error": "In our tests of r²SCAN on three strongly magnetic metals, the net moment's fall with pressure was within 12% of the measured one in two of them, but three times too small in YFe₂, and in 29 crystals whose d ln m/d ln V was 1 or more, another meta-GGA found no magnetic order in half, and typically differed by a factor of two in the rest."}, "notes": ["The remaining notes are on the crystal's structure and ground state.", "r²SCAN can give a metal moments that are too large, or that the real one lacks, and can choose the wrong order."], "caution": "Some of these results are doubtful; see the notes after them.", "values": {"log_moment_slope_with_log_volume": null, "hydrostatic_bulk_modulus_GPa": null}, "structure": {"cell": {"a": 11.262, "b": 11.892, "c": 12.39}, "sites": [["Ba", "8l", 0, 0.1853, 0.2431], ["Ba", "8m", 0.3147, 0, 0.3353], ["Ba", "8n", 0.2846, 0.1751, 0], ["Mg", "2a", 0, 0, 0], ["Mg", "2c", 0.5, 0.5, 0], ["Ag", "4g", 0, 0.3225, 0], ["Ag", "4j", 0.5, 0, 0.1167]], "relaxed_in": "r²SCAN", "starting_structure": "a calculated one from the Alexandria database"}, "ground_state": {"method": "r²SCAN", "program": "dft", "energy_above_hull_meV_per_atom": 3, "magnetic_order": "ferromagnetic"}, "notes_on_the_results": {"notes": ["Under pressure the energy jumps in a strained cell, as it does where the electrons end in another state, so the numbers that follow may be far off, and don't count as results. With 2% less and more volume (steps of 0.02 in ln V), and the shape and atoms relaxed, in the same magnetic order, the pressure changes by +0.29 and −0.26 GPa, which is a bulk modulus of 13.8 GPa. Each 1% of volume changes a by 0.14%, b by 0.47% and c by 0.39%. The integral of the spin density's size, which is 0.32 μB per atom, changes by −1.69% when squeezed and by −6.12% when stretched. Those make no single slope, as where the spin state changes. The squeezed side alone gives a d ln m/d ln V of 0.84 and the stretched side −3.06, and neither counts as a result.", "Its elastic constants didn't settle whether the structure is mechanically stable, and these results are for it with its symmetry kept."]}, "run_times": {"this_property": ["r²SCAN relaxation in a fixed cell, 8 runs (18 atoms, 108 k-points, spin-polarised): from 68 s (2 steps) to 15 min (6 steps) on 16 vCPUs, summing to 50 min."]}}